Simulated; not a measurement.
{"formula": "La4IrGa12", "space_group": "Im-3m", "property": "electric field gradients and quadrupole couplings", "method": {"name": "r²SCAN", "program": "dft", "known_error": "In our tests on 74 crystals, 83 quadrupole couplings of various elements lay typically 10% from the measured ones, and within 25% four times in five, though small ones can be far off."}, "notes": ["The gradients are for atoms at rest. Vzz is the tensor's principal value of largest size. A coupling is the size of eQVzz/h, for the isotope's tabulated quadrupole moment Q (Stone, IAEA, INDC(NDS)-0833, 2021). A site's number counts its element's sites in the structure's order.", "Spin–orbit coupling is left out, which can move the gradients at and beside Ir. In our tests it moved some heavy elements' by next to nothing, and Bi's in Bi₂Se₃ by over half."], "caution": "Some of these results are doubtful; see the notes after them.", "values": {"sites": {"La": {"Vzz_1e21_V_per_m2": 6.27, "asymmetry": 0.0, "isotope": "139La", "quadrupole_coupling_size_MHz": 31.2, "highest_NQR_line_MHz": 6.69}, "Ir": {"Vzz_1e21_V_per_m2": 0.0}, "Ga1": {"Vzz_1e21_V_per_m2": 6.89, "asymmetry": 0.0, "Vzz_axis": "along ⟨100⟩", "isotope": "69Ga", "quadrupole_coupling_size_MHz": 28.5, "highest_NQR_line_MHz": 14.2}, "Ga2": {"Vzz_1e21_V_per_m2": -3.52, "asymmetry": 0.0, "Vzz_axis": "along ⟨100⟩ (towards a neighbouring Ir)", "isotope": "69Ga", "quadrupole_coupling_size_MHz": 14.6, "highest_NQR_line_MHz": 7.28}}}, "structure": {"cell": {"a": 8.866}, "sites": [["La", "8c", 0.25, 0.25, 0.25], ["Ir", "2a", 0, 0, 0], ["Ga", "12d", 0.25, 0, 0.5], ["Ga", "12e", 0.2921, 0, 0]], "relaxed_in": "r²SCAN", "starting_structure": "a calculated one from the Alexandria database"}, "ground_state": {"method": "r²SCAN", "program": "dft", "energy_above_hull_meV_per_atom": 99, "magnetic_order": "none"}, "notes_on_the_results": {"notes": ["By Löwdin's projections, Ga1's p orbital along the axis of Vzz holds 0.56 electrons, and the two across it 0.70 each on average; Ga2's p orbital along the axis of Vzz holds 0.71 electrons, and the two across it 0.65 each on average. These counts move charge from anions to cations, so they compare only between sites with like neighbours, and to about 0.03 electron. In our tests an imbalance of under 0.2 electron followed the gradient poorly.", "At La, a coarser mesh of k-points may change the gradient by up to a quarter, or by 0.04 × 10²¹ V/m² where it is small."]}, "run_times": {"this_property": ["r²SCAN single point with electric field gradients, 2 runs (17 atoms): 19 s (7×7×7 k-mesh) and 25 s (500 k-points) on 4 vCPUs (AMD EPYC).", "r²SCAN single point (17 atoms, 7×7×7 k-mesh): 30 s on 4 vCPUs (AMD EPYC).", "Together these used 4.9 vCPU-minutes."]}}